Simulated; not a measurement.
{"formula": "Cu2ZnSiS4", "space_group": "Pmn2_1", "property": "point defect", "of": {"defect": "interstitial H"}, "method": {"name": "r²SCAN supercell at one k-point, searched from several starting structures in PBEsol, corrected for its size, and set against HSE06's band edges", "program": "VASP 6.6.1, with our DFT code for the band edges and the permittivity, and pydefect 0.10.1 for the correction", "known_error": "Hydrogen's levels were 0.07 eV from measured ones on average in eight semiconductors; formation energies were 0.5 eV off for Schottky and Frenkel pairs, nearly all in halides, and a like calculation of neutral oxygen vacancies was 0.8 eV off."}, "notes": ["Charges from +1 to −1 were calculated, in a supercell of 64 atoms whose images lie 11.5 Å apart. There, at one mean-value k-point, away from Γ, VASP relaxed twelve defect structures with PBEsol, and then, with r²SCAN, the best at each charge that the defect held. A relaxation stops, often at its first step in the second functional, once it is predicted to gain under 4 meV more in the first or 8 meV in the second, and that gain is counted. One that runs out of steps may have up to 50 meV left. The size correction (after Kumagai and Oba) uses a static permittivity of 8.2 to 9.2 by axis.", "H₂ is taken as no richer than at 1000 K and 1 bar, and all else is at 0 K. Steam and hydrogen's other gaseous compounds are counted only as solids at 0 K, so in a crystal that hydrogen reduces easily the true formation energy is higher.", "Only its likeliest places were calculated, so a lower one may have been missed. Only the nearest neighbours are listed, so longer bonds may be left out. HSE06 often makes so wide a gap too narrow, by a few tenths of an eV or, in the widest, by over 2 eV, so levels may lie further from one edge or both than is given, and one just inside the true gap may be missed. The edges' error also passes into the formation energies of charged states, and of those with a shallow or localised carrier.", "The remaining notes are on the crystal's structure and ground state.", "r²SCAN puts Cu's and Ag's filled d levels too high, so such a compound's gap is typically 0.6 to 1.1 eV too narrow, and can close."], "caution": "Some of these results are doubtful; see the notes after them.", "structure": {"cell": {"a": 7.311, "b": 6.41, "c": 6.116}, "sites": [["Cu", "4b", 0.248, 0.1717, 0], ["Zn", "2a", 0, 0.3483, 0.4908], ["Si", "2a", 0, 0.6702, 0.9897], ["S", "2a", 0, 0.3553, 0.8738], ["S", "2a", 0, 0.6804, 0.3405], ["S", "4b", 0.2371, 0.8341, 0.8712]], "relaxed_in": "r²SCAN", "starting_structure": "a measured one from the Crystallography Open Database"}, "values": {"host_band_gap_eV": 2.67, "stable_charges": [1, -1], "transition_levels": [{"charges": "+1/-1", "above_valence_band_eV": 1.13, "below_conduction_band_eV": 1.54}], "formation_energy_with_fermi_level_at_valence_band_top_eV": {"+1": 1.02, "-1": 3.27}, "formation_energy_with_fermi_level_in_mid_gap_eV": 1.94, "growth_for_these_energies": {"favours_the_defect": "most", "chemical_potentials_from_elements_at_0_K_eV": {"H": -0.71}, "in_equilibrium_with": ["H₂ gas at 1000 K and 1 bar"]}}, "ground_state": {"method": "r²SCAN", "program": "our DFT code", "energy_above_hull_meV_per_atom": 0, "magnetic_order": "none"}, "notes_on_the_results": {"notes": ["Aligned by the mean electrostatic potential, HSE06's valence-band top lies 0.72 eV below r²SCAN's, and its conduction-band bottom 0.14 eV above r²SCAN's, whose gap is 1.80 eV with the supercell's settings. Unless it is said below, a deep level stays put while those edges move, so its depth changes by that edge's shift.", "The level (+1/−1) takes more than one electron at once (negative U), and there the charge 0 lies 0.45 eV higher with its hole self-trapped (and its self-interaction taken out).", "At a charge of +1, it has 1 S at 1.40 Å, and one Cu atom has moved 0.8 Å away from it. At a charge of −1, it has 1 Si at 1.48 Å.", "The following capture's numbers are only for information, and aren't settled, since one of its two states is never stable. At a charge of 0 the defect can capture an electron from the conduction-band bottom, which frees 1.99 eV. The atoms then move, by 4.8 amu^½ Å in mass-weighted distance, and give 0.55 eV to phonons, so the emission peaks at 1.44 eV. Of that relaxation, 0.06 eV is the correction for the cell's size, mostly for the ions' polarisation beyond it. The motion and its forces are only those within the cell. By the forces that set off that motion, the phonons' mean energy is 88 meV, and so the Huang–Rhys factor is 6.3. That makes the band 0.52 eV wide at half its height in the cold, and 0.53 eV at 300 K. The two states' parabolas cross 0.94 eV up, which is the classical barrier to capture without light. Any error in HSE06's gap passes into these energies. This capture is at the level (0/−1), 0.68 eV above the valence-band top and 1.99 eV below the conduction-band bottom. That isn't among the levels above, since the state at a charge of 0 misses being stable by 0.45 eV where it comes nearest. In that state the hole traps itself. 48% of its orbital is on one Cu, with 8% on one S and 8% on one H nearby. The Cu's 4 bonds to S, of 2.27 to 2.32 Å, change by between −0.03 and +0.26 Å. The Cu moves 0.40 Å relative to those neighbours. Another bond of 1.48 Å, between one H and one Si, lengthens by 0.22 Å.", "With the Fermi level at the valence-band top, the formation energy is 2.60 eV at a charge of 0. By these runs that charge is never stable.", "Another form of this crystal is 2 meV per atom lower, so this one may be unstable to a distortion that this supercell can't hold."]}, "run_times": {"this_property": ["Our DFT code, r²SCAN single point (16 atoms, 36 k-points): 14 s on 4 vCPUs (AMD EPYC).", "Our DFT code, HSE06 single point with band energies (16 atoms, 36 k-points, bands at 1 k-point): 91 s on 16 vCPUs (AMD EPYC).", "Our DFT code, r²SCAN single point with band energies (16 atoms, 64 k-points, bands at 4 k-points): 20 s on 4 vCPUs (AMD EPYC).", "Our DFT code, r²SCAN DFPT Γ-point phonons, permittivity and Born charges with their ground state (16 atoms, 54 k-points, 54-point k-mesh for the density and further k-points of its own for the field's response): 68 s on 16 vCPUs (AMD EPYC).", "pydefect, finite-size charge corrections, 19 runs: 1 to 3 s each on 4 vCPUs, summing to 43 s.", "Its runs, timed or not, include those on the perfect crystal, and any on an element, but not those behind its hull of competing phases."]}}